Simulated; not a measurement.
{"formula": "Sc6Rh2Pd", "space_group": "Fmmm", "property": "relaxed structure and formation energy", "method": {"name": "r²SCAN", "program": "dft", "known_error": "On alloys and other crystals with few anions or none in our tests, it missed measured formation enthalpies by 0.05 eV per atom and volumes by 1.5% on average. Its competing phases and elements may have used any of our builds. Put on one zero, their energies agreed within 0.13 meV per atom in nine of ten, but about one magnetic run in fifty ended in another state."}, "notes": ["A learned potential took the relaxation's first steps, and DFT finished it. No distortion of lower symmetry was looked for, except any that an order of spins or orbitals brings, so the crystal may be unstable against one.", "The hull is built from a list of measured and predicted phases of these elements, in the same method. Most of those were relaxed by a learned potential and then loosely by DFT, which in a few left the potential's cell as it was.", "In our tests the cohesive energies of 22 transition metals missed by 0.4 eV per atom on average, and a compound carries its elements' errors in proportion.", "The states at the Fermi level are averaged over about 0.1 eV.", "A label such as Sc1 counts that element's sites, in the structure's order.", "The formation energy is relative to hcp Sc (ferromagnetic in r²SCAN, unlike the real metal; the moments lower that metal by about 40 meV per Sc atom), fcc Rh and fcc Pd (ferromagnetic in r²SCAN, unlike the real metal; the moments lower that metal by about 10 meV per Pd atom).", "Our list of phases has no other structure of this formula, so none was compared.", "r²SCAN can give a metal moments that are too large, or that the real one lacks, and can choose the wrong order."], "values": {"formation_energy_eV_per_atom": -0.639, "energy_above_hull_meV_per_atom": 72, "cohesive_energy_eV_per_atom": 4.99, "band_gap_eV": 0.0, "states_at_fermi_level_per_eV_per_atom": 0.55, "unenhanced_sommerfeld_coefficient_mJ_per_K2_per_mol_of_atoms": 1.3, "density_g_per_cm3": 5.49, "volume_Å3_per_atom": 19.57, "magnetic_order": "ferromagnetic", "kind_of_order_is_decided_in_this_method": true, "net_moment_μB_per_formula_unit": 3.36, "dimensions_of_bonding": 3, "is_polar": false, "nearest_neighbours_Å": {"Sc–Rh": 2.78, "Sc–Pd": 2.81}, "neighbours": {"Sc1": "2 Rh at 2.80 Å, 2 Pd at 2.81 Å and 9 Sc at 3.15 to 3.32 Å", "Sc2": "3 Rh (1 at 2.78 and 2 at 2.80 Å), 1 Pd at 2.83 Å and 9 Sc at 3.12 to 3.32 Å", "Rh": "8 Sc (2 at 2.78 and 6 at 2.80 Å) and 2 Pd at 3.29 Å", "Pd": "8 Sc (4 at 2.81 and 4 at 2.83 Å) and 4 Rh at 3.29 Å"}, "shortest_distances_of_other_pairs_Å": {"Rh–Rh": 3.31}, "lowest_mixture_of_other_formulas": [{"formula": "Sc11Rh4", "space_group": "Fm-3m", "share_of_atoms": 0.476, "formation_energy_eV_per_atom": -0.601, "structure_is_by_analogy": true}, {"formula": "Sc2Pd", "space_group": "Fd-3m", "share_of_atoms": 0.333, "formation_energy_eV_per_atom": -0.662, "structure_is_from": "the Materials Project"}, {"formula": "ScRh", "space_group": "Pm-3m", "share_of_atoms": 0.191, "formation_energy_eV_per_atom": -1.075, "structure_is_from": "the Materials Project"}], "energy_above_that_mixture_meV_per_atom": 72}, "structure": {"cell": {"a": 4.659, "b": 10.826, "c": 13.971}, "sites": [["Sc", "8h", 0, 0.3545, 0], ["Sc", "16m", 0, 0.1442, 0.1691], ["Rh", "8i", 0, 0, 0.3341], ["Pd", "4a", 0, 0, 0]], "relaxed_in": "r²SCAN", "before_relaxation": {"source": "a calculated one from the Alexandria database", "space_group": "Fmmm", "cell": {"a": 4.699, "b": 10.789, "c": 14.086}, "sites": [["Sc", "8h", 0, 0.3559, 0], ["Sc", "16m", 0, 0.1436, 0.17], ["Rh", "8i", 0, 0, 0.3356], ["Pd", "4a", 0, 0, 0]]}}, "run_times": {"relaxation_and_ground_state": ["The learned potential PET-MAD, first guess at the structure, which DFT may not use (9 atoms): 13 s on 4 vCPUs (AMD EPYC).", "r²SCAN single point, 6 runs (9 atoms): from 11 s (75 k-points, spin-polarised) to 2.1 min (192 k-points, spin-polarised, light settings) on 4 vCPUs, summing to 6.9 min.", "r²SCAN single point, 17 runs (spin-polarised): from 17 s (18 atoms, 96 k-points, light settings) to 61 s (18 atoms, 324 k-points) on 16 vCPUs, summing to 8.9 min.", "r²SCAN relaxation, 7 runs (spin-polarised): from 17 s (9 atoms, 240 k-points, 5 steps) to 65 s (18 atoms, 324 k-points, 4 steps) on 16 vCPUs, summing to 4.9 min.", "r²SCAN single point with band energies (9 atoms, 648 k-points, bands at 242 k-points, spin-polarised): 20 s on 16 vCPUs (AMD EPYC).", "Together these used 4.2 vCPU-hours."]}}